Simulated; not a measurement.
{"step": "Si3H8* → SiH3SiH2* + SiH3*", "covered_by": "Si*, 21 in the cell, or 16.9 a nm²", "face": "tetragonal MoSi₂(112)", "about": "Part of a network of reactions for the thermal atomic layer deposition of MoSi2 on itself. The slab was cut from the crystal at rev-vdW-DF2's lattice (a = 3.215, c = 7.867 Å), and is 8.3 Å thick, with its lowest 57% of atoms held and Si outermost. In rev-vdW-DF2 it had the lowest surface energy of 19 endings of 9 low-index faces that aren't polar, each in its smallest cell, at chemical potentials midway between those of the film's equilibria with its two neighbouring solids. In rev-vdW-DF2's tests of this slab with Cl, CO and an adatom, a finer k-mesh than the energies' moved an energy of adsorption by up to 0.02 eV (1.8%), a wider cell (where the site was the same) by 0.03 eV (2.3%), and more held layers by 0.09 eV (7.4%), where the percentages are of those energies' mean size. Its outer atoms shift off their symmetric places, in patterns that lie within 0.02 eV a cell of one another. The film is taken to be this form of the crystal, though it may grow in another, or be amorphous.", "method": "Plane-wave PAW DFT in our DFT code. rev-vdW-DF2 made the structures and vibrations, from starts that learned potentials proposed, and r²SCAN+rVV10, optB88-vdW and RPBE are single points on those structures. optB88-vdW is close kin to rev-vdW-DF2, so their agreement shows little. RPBE has no dispersion, so it binds large fragments too weakly, to the slab and to each other. A star marks what is adsorbed. Energies are electronic, with no zero-point energy unless they say so. PET-MAD ran with D3 dispersion. The slab is Mo24Si60, with its lowest 48 atoms held, in a cell of 1.24 nm² by 30 Å, with a dipole correction. Its k-mesh is 2×2 shifted for structures and 3×3 for energies, which are extrapolated from a Gaussian smearing of 0.2 eV. Each energy had a search for lower electronic states. rev-vdW-DF2's also tested for a magnet, and the other methods have spin only where it found one. In a bond or a structure the slab's atoms are marked (s) and the layer's (l), and z is from the slab's highest atom under the layer alone. Atoms count as bonded within 1.22 times the sum of their covalent radii plus 0.1 Å, and hollows of different stacking aren't told apart. Wavenumbers are with the slab held still, so by the reduced mass the stretch of a bond to one of its atoms is too low, by up to about half where that atom is much the lighter. The layer is held still too, so the stretch of a heavy atom's bond to one of its light atoms can be several times too low. The layer serves as the surface. Its atoms stay near their places in the lowest arrangement found in which all touch the slab, and none of the slab's moves by over about 1.8 Å. Each energy is taken against that layer alone. Whatever the equation names is added to the whole layer. Whether such a layer would form, or last at a process's temperature, isn't tested here. Each reactant and product is at its lowest found, in a cell of its own with the whole layer. But Si3H8* was sought by landing the free molecule, so a lower form may lie behind a barrier. A path may pass through such a form, and the values still count from the given one.", "the_layer_alone_in_rev-vdW-DF2": {"copies_by_their_bonds": {"Si to 1 Si": 10, "Si to 1 Mo and 2 Si": 5, "Si to 1 Mo and 3 Si": 2, "no bond to the slab": 2, "Si to 1 Mo and 1 Si": 1, "Si to 1 Mo and 4 Si": 1}, "contacts_of_bonding_length_between_copies": {"Si–Si": 33}, "it_rebuilds_the_face": "It moves atoms of the slab by up to about 1.6 Å."}, "search": "The learned potential PET-MAD began 18 scans and 40 guesses with the bonds half made, and refined the lowest. DFT tried 3 of its lowest paths, and a lower one may exist. Moves between sites are taken to be faster than the step.", "known_errors": ["Against 15 barriers of small molecules on Ru, Rh, Ir and NiAl, derived from measurements (three are those of functionals that match molecular beams, one of them RPBE), the mean absolute error was 0.41 eV (46% of the mean size) in rev-vdW-DF2, 0.50 (55%) in r²SCAN+rVV10, 0.35 (39%) in optB88-vdW and 0.16 (18%) in RPBE. On average rev-vdW-DF2 put the 7 from the gas 0.56 eV (77%) too low, the 5 splittings on the surface 0.29 eV (31%) too low and the 3 recombinations 0.28 eV (22%) too high. In rev-vdW-DF2, 29 differences between them of over 0.2 eV (0.87 on average) were 58% off, and 86% had the right sign. So rev-vdW-DF2 missed our pass mark (0.2 eV and 25%, with differences under 50% off and 85% right in sign). RPBE met it. Trends between faces are barely tested. No measured case had a halogen, a precursor or a large ligand, or was on Mo or a silicide.", "That check is of clean faces. Among spectators only two values were checked, water's binding among O on Ru and CO's barrier to burning among O on Rh (with 0.44 of a layer, against the measured 0.5), and the mean absolute error was 0.18 eV (20% of the mean size) in rev-vdW-DF2, 0.33 (37%) in r²SCAN+rVV10, 0.18 (21%) in optB88-vdW and 0.27 (30%) in RPBE. These are too few for a pass.", "A lower arrangement may exist. A fragment that is no step's reactant has seldom had such a start.", "Of 161 random states and tops on covered faces, a search twice as long from another seed found one lower by over 0.1 eV for 29 (18%), by 1.12 eV at most, and only a higher one for 25. It found one for 1 of the 2 that had none.", "In 14 random cases with no spin in the narrower cells, VASP's r²SCAN+rVV10 gave the saddles' heights over their two ends within 0.008 eV of this program's on average (1.0% of their mean size), and 0.04 eV at worst."], "outcome": "The top is a saddle that was converged on DFT's forces, with a negative curvature along its mode. DFT relaxations from its two sides gave the structures before and after it. Those could stop at 0.05 eV/Å, so either may be a shelf and no true minimum.", "top_above_the_reactants_eV": {"covered": {"rev-vdW-DF2": 0.75, "r²SCAN+rVV10": 0.72, "optB88-vdW": 0.85, "RPBE": 0.86, "range": "0.14 eV, 18% of their mean size (0.13 eV without RPBE)"}, "clean": {"rev-vdW-DF2": 0.53, "r²SCAN+rVV10": 0.5, "optB88-vdW": 0.63, "RPBE": 0.76}}, "top_above_the_free_molecule_eV": {"covered": {"rev-vdW-DF2": 0.11, "r²SCAN+rVV10": 0.08, "optB88-vdW": 0.12, "RPBE": 1.27, "range": "1.19 eV, 301% of their mean size (0.04 eV without RPBE)", "signs": "agree"}, "clean": {"rev-vdW-DF2": -0.02, "r²SCAN+rVV10": -0.03, "optB88-vdW": -0.01, "RPBE": 1.03}}, "top_above_the_products_eV": {"covered": {"rev-vdW-DF2": 2.14, "r²SCAN+rVV10": 2.34, "optB88-vdW": 2.22, "RPBE": 2.41, "range": "0.27 eV, 12% of their mean size (0.20 eV without RPBE)"}, "clean": {"rev-vdW-DF2": 1.84, "r²SCAN+rVV10": 1.97, "optB88-vdW": 1.93, "RPBE": 2.11}}, "reaction_energy_eV": {"covered": {"rev-vdW-DF2": -1.39, "r²SCAN+rVV10": -1.62, "optB88-vdW": -1.36, "RPBE": -1.55, "range": "0.26 eV, 18% of their mean size (0.26 eV without RPBE)", "signs": "agree"}, "clean": {"rev-vdW-DF2": -1.31, "r²SCAN+rVV10": -1.47, "optB88-vdW": -1.29, "RPBE": -1.36}}, "rise_of_the_top_from_the_clean_face_eV": {"rev-vdW-DF2": 0.13, "r²SCAN+rVV10": 0.11, "optB88-vdW": 0.13, "RPBE": 0.24, "range": "0.13 eV, 85% of their mean size (0.02 eV without RPBE)", "signs": "agree"}, "rates": {"about": "By transition-state theory, at kT/h over the highest in free energy of the top and the two sides, with no tunnelling, diffusion or count of equivalent paths. Where two fragments meet, a constant is per site, and is to be multiplied by both coverages. The adsorbate's atoms vibrate harmonically on a rigid slab, with imaginary modes and those under 50 cm⁻¹ raised to that, which understates the entropy of what is loosely bound. They leave out the layer's own vibrations and the entropy of its arrangements.", "°C": [200, 300, 400], "forward": {"rev-vdW-DF2_zero_point_change_to_the_top_eV": -0.05, "rev-vdW-DF2_prefactor_over_the_top_at_300_°C_per_s": "1.5e+12", "log10_rate_constant_per_s": {"rev-vdW-DF2": [4.6, 6.0, 6.9], "r²SCAN+rVV10": [5.0, 6.3, 7.2], "optB88-vdW": [3.6, 5.1, 6.2], "RPBE": [3.5, 5.1, 6.2], "range": [1.5, 1.2, 1.0], "range_without_RPBE": [1.4, 1.2, 1.0]}}, "backward": {"rev-vdW-DF2_zero_point_change_to_the_top_eV": -0.05, "rev-vdW-DF2_prefactor_over_the_top_at_300_°C_per_s": "2.2e+12", "log10_rate_constant_per_s": {"rev-vdW-DF2": [-10.0, -6.0, -3.3], "r²SCAN+rVV10": [-12.1, -7.8, -4.8], "optB88-vdW": [-10.8, -6.7, -3.8], "RPBE": [-12.8, -8.4, -5.3], "range": [2.8, 2.4, 2.0], "range_without_RPBE": [2.1, 1.8, 1.5]}}, "from_the_gas": {"about": "Of an ideal gas that is trapped at every collision, and then either leaves or takes this step, on 15 sites a nm².", "collisions_per_site_and_s_at_10_Pa": [8400.0, 7600.0, 7000.0], "log10_chance_per_collision": {"rev-vdW-DF2": [-5.7, -5.4, -5.1], "r²SCAN+rVV10": [-5.4, -5.2, -4.9], "optB88-vdW": [-5.8, -5.4, -5.2], "RPBE": [-18.1, -15.6, -13.8], "range": [12.7, 10.4, 8.9], "range_without_RPBE": [0.4, 0.2, 0.3]}}}, "in_rev-vdW-DF2": {"apart": {"Si3H8*": "no bond to the slab", "SiH3SiH2*": "Si to 1 Si", "SiH3*": "Si to 1 Si"}, "along_the_path": {"before": {"eV_against_the_top_on_the_structures_mesh": -0.72, "parting_Si5–Si8_Å": 2.35, "bonded": "no bond to the slab"}, "top": {"eV_against_the_top_on_the_structures_mesh": 0.0, "parting_Si5–Si8_Å": 2.66, "bonded": "Si to 1 Si"}, "after": {"eV_against_the_top_on_the_structures_mesh": -1.71, "parting_Si5–Si8_Å": 5.38, "bonded": "Si to 1 Si (×2)"}}, "at_the_top": {"bonds_to_the_slab_Å": {"Si8–Si(l)": [2.55]}, "own_bonds_Å": {"Si1–H2": 1.49, "Si1–H3": 1.5, "Si1–H4": 1.49, "Si1–Si5": 2.34, "Si5–H6": 1.5, "Si5–H7": 1.5, "Si5–Si8": 2.66, "Si8–H9": 1.5, "Si8–H10": 1.52, "Si8–H11": 1.5}, "bader_charge_e": 0.01, "bader_charges_e": {"Si1": 2.09, "Si5": 1.18, "Si8": 1.81}, "work_function_eV": {"the_layer_alone": 4.62, "with_it": 4.48}, "wavenumbers_cm-1": "207i 54 63 65 87 99 123 142 198 209 349 403 417 439 483 516 546 574 798 819 859 876 887 898 926 1963 2071 2081 2107 2124 2134 2143 2149", "structure_Å": "Si1 0.00 0.00 4.63; H2 -0.66 -1.34 4.60; H3 0.69 0.19 5.94; H4 1.03 0.06 3.54; Si5 -1.47 1.82 4.46; H6 -2.21 2.28 3.24; H7 -2.18 2.19 5.72; Si8 0.28 3.82 4.65; H9 1.09 3.06 5.67; H10 1.28 4.87 4.20; H11 -0.78 4.66 5.31; Si(l) 0.45 3.44 2.13"}}, "notes": ["Si3H8* is taken as it lands from the gas, with no full bond from its Si to the slab. A form with one may be much lower, and may be the one in which it lands on another face.", "In RPBE the reactant lies above the free molecule at this structure, so barriers and rates from that state mean little there."], "doubts": ["Some of these results are doubtful; see the notes after them."], "notes_on_the_results": {"doubts": ["Si3H8* moves distant atoms of the slab or the layer by up to 0.57 Å, so its energy may include a change of the face itself.", "SiH3SiH2* moves distant atoms of the slab or the layer by up to 0.57 Å, so its energy may include a change of the face itself.", "SiH3* moves distant atoms of the slab or the layer by up to 0.7 Å, so its energy may include a change of the face itself.", "The top moves distant atoms of the slab or the layer by up to 0.6 Å, so its energy may include a change of the face itself.", "The top is taken against the reactant's rearranged layer too."]}, "run_times": ["a search for a fragment's layers with the learned potential PET-MAD (113 atoms): 2,237 s on 16 vCPUs (AMD EPYC).", "anneals by molecular dynamics, and relaxations with a learned potential, and not DFT (105 atoms): 147 s on one shared H100.", "relaxations with a learned potential, and not DFT (105 atoms): 1 s on one shared H100.", "rev-vdW-DF2 relaxation of a slab in our DFT code, 5 runs (105 atoms): 83 to 155 s each on 16 vCPUs (AMD EPYC).", "rev-vdW-DF2 single point on a slab in our DFT code, with a search for lower electronic states, 6 runs (105 to 116 atoms): 54 to 1,006 s each on 16 vCPUs (AMD EPYC, Intel Xeon).", "a search for a fragment's poses with the learned potential PET-MAD (116 atoms): 909 s on 16 vCPUs (AMD EPYC).", "a search for a step's saddles with the learned potential PET-MAD (116 atoms): 1,862 s on 16 vCPUs (Intel Xeon).", "rev-vdW-DF2 search for a saddle and its ends in our DFT code, with the learned potential PET-MAD choosing the steps (116 atoms): 1,045 s on 16 vCPUs (Intel Xeon).", "r²SCAN+rVV10 single point on a slab in our DFT code, with a search for lower electronic states, 3 runs (105 to 116 atoms): 135 to 295 s each on 16 vCPUs (AMD EPYC, Intel Xeon).", "optB88-vdW single point on a slab in our DFT code, with a search for lower electronic states, 3 runs (105 to 116 atoms): 52 to 135 s each on 16 vCPUs (AMD EPYC, Intel Xeon).", "RPBE single point on a slab in our DFT code, with a search for lower electronic states, 3 runs (105 to 116 atoms): 34 to 218 s each on 16 vCPUs (AMD EPYC, Intel Xeon).", "rev-vdW-DF2 force constants of an adsorbate by finite differences in our DFT code, 2 runs (116 atoms): 735 to 1,135 s each on 16 vCPUs (Intel Xeon)."]}